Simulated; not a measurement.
{"formula": "ScF3", "space_group": "Pm-3m", "property": "the elastic constants, and the bulk, shear and Young's moduli", "method": {"name": "small strains, starting from the crystal as relaxed in rev-vdW-DF2", "program": "VASP 6.6.1", "run_in": "rev-vdW-DF2", "as_run": ["VASP strained the relaxed crystal, in rev-vdW-DF2."], "in_general": "The cell is strained slightly along each independent direction, its atoms are relaxed, and the elastic constants are read from the stresses, in the ground state's own method and magnetic order. The moduli are Hill's means for a dense polycrystal at 0 K. They say how a perfect crystal gives at first, and nothing of when it yields or breaks. Our DFT code, VASP or ABINIT gives the forces and stresses, and our own scripts fit the constants to them. Outside our DFT code they also relax the atoms, and they correct VASP's stress for its cutoff."}, "notes": ["VASP strained the relaxed crystal, in rev-vdW-DF2."], "caution": "Some of these results are doubtful; see the notes after them.", "structure": {"cell": {"a": 4.043}, "sites": [["Sc", "1a", 0, 0, 0], ["F", "3d", 0.5, 0, 0]], "relaxed_in": "rev-vdW-DF2", "starting_structure": "a measured one from the Crystallography Open Database"}, "values": {"bulk_modulus_in_GPa": 93, "shear_modulus_in_GPa": 42, "Young's_modulus_in_GPa": 110}, "notes_on_the_results": {"notes": ["Elastic constants in GPa (atoms relaxed under strains of about 1%): C₁₁ = 243, C₁₂ = 17.8, C₄₄ = 18.6.", "A polycrystal, by Hill's mean: bulk modulus 92.8 GPa, shear modulus 42.0 GPa, Young's modulus 110 GPa, Poisson's ratio 0.30. The crystal is so anisotropic that the mean is only a rough guide, since Reuss's and Voigt's bounds put the shear modulus between 27.9 and 56.1 GPa."]}, "run_times": {"this_calculation": ["The learned potential PET-OMat, finite-difference Hessian to precondition DFT's relaxation, 2 runs (4 atoms): 1 s each on 4 vCPUs (Intel Xeon).", "VASP, rev-vdW-DF2 relaxation in a fixed cell for the elastic constants, 2 runs (4 atoms, 256 k-points, 1 step): 28 to 30 s each on 16 vCPUs (AMD EPYC).", "Together these used 16 vCPU-minutes."]}}